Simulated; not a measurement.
{"formula": "As5Te7I", "space_group": "Cm", "property": "band gap", "method": {"name": "HSE06, without phonons or spin–orbit coupling, but for the values that name the coupling", "program": "dft"}, "notes": ["HSE06's band edges were sought on its k-mesh, at points where the ground state's bands lie at or near their edges, and where its own levels pointed to a narrower gap. So a place that symmetry doesn't fix is usually taken from those bands, and is only rough.", "The change that spin–orbit coupling makes to the gap is from HSE06 made self-consistent with it.", "Coordinates of k are in the reciprocal axes of the conventional cell."], "caution": "The crystal's structure or ground state is in some doubt; see the notes after the results.", "values": {"band_gap_eV": 0.6, "gap_type": "indirect", "valence_top_at": "near k = (0.02, 0.13, −0.47)", "conduction_bottom_at": "near k = (0.08, 0, −0.19)", "least_direct_gap_eV": 0.79, "least_direct_gap_at": "near k = (0.08, 0, −0.19)", "band_gap_with_spin_orbit_eV": 0.59, "least_direct_gap_with_spin_orbit_eV": 0.62}, "structure": {"cell": {"a": 14.602, "b": 3.984, "c": 14.404, "beta": 109.48}, "sites": [["As", "2a", 0, 0, 0], ["As", "2a", 0.0383, 0, 0.6251], ["As", "2a", 0.302, 0, 0.7435], ["As", "2a", 0.3541, 0, 0.4149], ["As", "2a", 0.6852, 0, 0.2019], ["Te", "2a", 0.1586, 0, 0.3325], ["Te", "2a", 0.1926, 0, 0.0582], ["Te", "2a", 0.4688, 0, 0.1126], ["Te", "2a", 0.5749, 0, 0.5161], ["Te", "2a", 0.7642, 0, 0.8511], ["Te", "2a", 0.8462, 0, 0.5616], ["Te", "2a", 0.8826, 0, 0.2886], ["I", "2a", 0.4969, 0, 0.8095]], "relaxed_in": "r²SCAN+rVV10", "starting_structure": "a calculated one from the Materials Project"}, "ground_state": {"method": "r²SCAN+rVV10", "program": "dft", "energy_above_hull_meV_per_atom": 29, "band_gap_eV": 0.35, "band_gap_with_spin_orbit_eV": 0.34, "magnetic_order": "none"}, "notes_on_the_results": {"notes": ["At their nearest, the two edges' k-points lie 0.25 Å⁻¹ apart.", "The coupling changes the ground state's gap by at most a third, and on average narrows its direct gaps by under a third of the least one, so the bands are taken not to be inverted by it.", "The remaining notes are on the crystal's structure and ground state.", "Another structure of this formula, one from the Materials Project in space group Cm too but with its atoms arranged differently, lies 16 meV per atom below the crystal."], "on_the_method": {"known_error": "In our tests on 27 semiconductors to which it gave under 1 eV, HSE06 missed the measured gap by 0.2 eV on average."}}, "run_times": {"this_property": ["HSE06 single point with band energies (13 atoms, 48 k-points, bands at 8 k-points): 54 s on 32 vCPUs (AMD EPYC).", "HSE06 single point with band energies, 2 runs (13 atoms): 70 s (15 k-points, bands at 11 k-points) and 76 s (24 k-points, bands at 7 k-points) on 16 vCPUs (AMD EPYC).", "HSE06+SOC single point with band energies (13 atoms, 24 k-points, bands at 3 k-points): 5.2 min on 32 vCPUs (AMD EPYC).", "Together these used 3.9 vCPU-hours."]}}